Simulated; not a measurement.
{"material": "amorphous Al₀.₉P₀.₁O₁.₆ on Ge", "family": "amorphous insulators on silicon, germanium and other cubic channels", "design": {"channel": "Ge", "host": "Al", "guest": "P", "share": 0.1, "nitrogen": 0}, "what": "band alignment of amorphous Al₀.₉P₀.₁O₁.₆ and Ge(001), as the mean of 10 stacks", "method": "A stack is periodic, with two abrupt interfaces on Ge(001), and has no native oxide, interlayer or hydrogen. No fixed charge is added. The insulator has just enough extra anions to take the electrons of the faces' cut bonds. The insulator was melted and quenched between the faces by the learned potential PET-MAD, with every mass set to 25 u, under restraints that keep the channel whole, its back bonds free of anions, the anions apart and the film unpolarised. Then r²SCAN relaxed it for up to about eight steps at one k-point, with the channel's inner planes held, and lined up the two sides by the potentials at their atoms. The insulator's edges are medians over 6 cells of the glass alone, which PET-MAD quenched and r²SCAN relaxed. They are from PBE0 with 1/ε∞ of exact exchange, in one snapshot of PET-MAD's zero-point and 300 K vibrations. The channel's edges are HSE06's at r²SCAN's lattice, with the valence edge raised as spin–orbit coupling raises r²SCAN's. The code is our DFT code, but for the channel's lattice and spin–orbit shift and the glass's ε∞, which are VASP's. VASP is version 6.6.1, in our patched build r9 for the channel, and our patched build r10 for the permittivity. Stacks and cells of the glass are tested by their structures, with limits of our own, and those that fail are left out of the means. A stack fails if no chain of bonds leads through its insulator, if it holds a molecule of N₂, or if it partly crystallised. A cell of the glass fails for either of the last two reasons, and also counts as partly crystallised if neighbouring cations' bond-order vectors q₆ overlap by over 0.5 on average. One with a bond between two anions is also run in r²SCAN on 2×2×2 k-points, and fails unless it has a gap of at least 0.5 eV there. Any that fail several tests are counted under only one. The method's own check against measurements was made without these tests. PET-MAD gives forces in two ways, as the gradient of its energy and by a quicker direct prediction, which needn't agree with it. The glass alone was quenched with the gradient. The stacks, and the glasses in the method's own check against measurements, were quenched with the direct forces. On average, the middles of the stacks' films are 96% as dense as the glass. In 1 of the 10 stacks that count, a cation is bonded to only a few of the film's anions, all on one side, and so may be reduced. In 4 of the 10 stacks that count, the potential bends inside the channel as if that had lost electrons to the film. The optical permittivity is from r²SCAN in VASP.", "check_against_measurements": {"summary": "This method failed its check, against internal photoemission from one group on 12 channels and photoemission from seven groups on silicon. Between channels, a change in the insulator's conduction edge over the channel's valence edge was 0.68 eV off (root mean square), where 0.5 was allowed and predicting no change gives 0.70. A change of insulator was 0.69 eV off for electrons, against 0.64, and 0.87 for holes, against 0.92. Without silica, both were about twice as far off as predicting no change. Against internal photoemission, the conduction edges of insulators other than silica lay 0.5 eV too low on silicon, on average, and 0.5 eV too high on germanium. Barriers for holes were 0.7 eV too high on average, and Al₂O₃'s and HfO₂'s on silicon 0.9 to 2.3 eV too high. Nine of the alloy channels weren't compared, SiGe among them. The channel's gap, which the barrier for electrons subtracts, is unchecked, as are the density, the permittivity and the bonds.", "properties": {}}, "caveats": ["The potential feels no long-range field, and it sets where the ions near the interface end up, and so the interface's dipole. Melting eight pairs again in r²SCAN moved their mean barriers by up to 0.7 eV, and the standard errors leave that out.", "A stack has a gap if r²SCAN gives it over 0.3 eV at its one k-point. The others are averaged in, and the mean is unsound if they are the majority.", "By our own rule, a cell is partly crystallised if its cations' strongest Bragg peak is over half a perfect crystal's. Glassy ones have 0.15 to 0.4 of it, and some lie between.", "The hybrid's gaps of these glasses can miss those of real films by about 2 eV either way. Silica's is 9.9 eV against a measured 8.9 (Afanas'ev and Stesmans, 2000)."], "percent_of_stacks_with_a_gap": 90.0, "channel_gap_ev": 0.618, "values": {"electron_barrier_ev": null, "hole_barrier_ev": null, "insulator_gap_ev": 7.608, "density_g_cm3": 2.654, "optical_permittivity": 2.449}, "standard_errors_of_sampling": {"electron_barrier_ev": null, "hole_barrier_ev": null, "insulator_gap_ev": 0.077, "density_g_cm3": 0.021, "optical_permittivity": 0.016}, "standard_deviation_between_stacks_ev": null, "with_the_glass_edges_from": {"r2scan": {"electron_barrier_ev": null, "hole_barrier_ev": null}, "hse06": {"electron_barrier_ev": null, "hole_barrier_ev": null}, "dielectric_dependent_pbe0_at_rest": {"electron_barrier_ev": null, "hole_barrier_ev": null}}, "tests_of_the_structures": {"stacks": {"calculated": 10, "passed": 10}, "cells_of_the_glass": {"calculated": 6, "passed": 6}}, "definitions": "The barrier for holes is the channel's valence edge less the insulator's, and that for electrons is the insulator's conduction edge less the channel's. By our own rule, the glass's valence edge passes over one filled level for every 20 anions, which in oxides usually puts it 0.2 to 0.7 eV under the highest, and with nitrogen can put it further. Its conduction edge passes over up to as many empty levels that are spread over fewer than ten atoms.", "notes_on_the_results": {"why_null": "Values of electron_barrier_ev, hole_barrier_ev and standard_deviation_between_stacks_ev that aren't known to be sound are left out."}, "run_times": ["r²SCAN and HSE06 on the channel's crystal in our DFT code (8 atoms): 44 s on 16 vCPUs (Intel Xeon).", "melt and quench of the insulator on the channel with PET-MAD, 10 runs (255 atoms): 787 to 2,068 s each on 16 vCPUs (AMD EPYC, Intel Xeon).", "r²SCAN relaxation of the stack in our DFT code, 10 runs (255 atoms): 232 to 495 s each on 16 vCPUs (AMD EPYC, Intel Xeon).", "melt, quench and vibrations of the glass with PET-MAD, on its energy's gradient, 6 runs (125 atoms): 3,792 to 4,442 s each on 4 vCPUs (AMD EPYC).", "r²SCAN relaxation of the glass in our DFT code, 6 runs (125 atoms): 90 to 235 s each on 16 vCPUs (AMD EPYC, Intel Xeon).", "levels of the glass in our DFT code, once with HSE06 and twice with dielectric-dependent PBE0, 6 runs (125 atoms): 140 to 369 s each on 16 vCPUs (AMD EPYC, Intel Xeon)."]}